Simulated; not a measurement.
{"property": "adsorption energy", "adsorbate": "O", "adsorbate_name": "oxygen atom", "adsorbate_formula": "O", "surface": "bare Cu(100)", "series": ["Adsorption of single atoms on bare Cu(100), changing the element", "Adsorption of OHx on bare Cu(100), changing the number of H", "Adsorption of O on bare Cu, changing the face"], "definition": "The energy of the slab with one adsorbate, less those of the relaxed clean slab and the free adsorbate, so that a negative one means binding. It has no zero-point, thermal or spin–orbit term.", "method": "Plane-wave PAW DFT, with a dipole correction and Gaussian smearing of 0.2 eV, extrapolated to none. r²SCAN+rVV10 relaxed the slabs at a cutoff of 570 eV with a shifted 2×2 mesh, and their energies are single points with a shifted 4×4 mesh. rev-vdW-DF2, vdW-DF2 and RPBE each relaxed the lowest structure and its references again, with no search of its own (so a looser form may be lower in it) and with the slab scaled to its own lattice, at 510 eV (570 for vdW-DF2). The free adsorbate is in a box, at Γ with 0.01 eV of smearing. The DFT code's cutoffs are the middle of a smooth edge, and its single points have its search for lower electronic states. The slab's runs have no spin, and that with the adsorbate was tested for a magnetic state.", "slab": "The slab was cut from the bulk crystal, with 4 atomic layers. The lowest 2 are held at the bulk's places. Its cell has 64 Cu, and one adsorbate on one side, which is 0.99 per nm².", "search": "The learned potential PET-MAD with D3 and another learned potential proposed poses from 128 starts and 8 further moves. DFT took a few steps in 1 trial, and went on to relax 1. The search didn't look for reactions with the surface or for sites beneath it, which may lie lower. Starts were put in contact, so a barrier may lie between the gas and a structure here.", "known_errors": "Against 21 measured energies of atoms, CH₃, CO and NO on late transition metals, most at a higher coverage than ours, r²SCAN+rVV10 failed our check. It missed them by 0.55 eV on average (23% of their mean), always binding too strongly, and changes between like cases by 0.14 eV (38%). The other methods' errors in the energies were 20% in rev-vdW-DF2, 8% in vdW-DF2 and 8% in RPBE. For CO and NO alone r²SCAN+rVV10's error was 51%, and it put CO on another site on 4 of 5 metals where it is measured on top. Against the RPA on its own structures, on Cu, Ru, Mo and TiN, r²SCAN+rVV10 bound molecules more strongly by 0.42 eV on average (44%, in 38 cases), and atoms and radicals by 0.45 eV (12%, in 17). rev-vdW-DF2 did so by 21% and 13%. In 70 random cases, two searches that were at least as thorough as this one differed by over 0.05 eV in five (by up to 1.2 eV, or about 50%), and in a sixth only one of them found a minimum with the molecule whole. So a lower structure is missed in a few per cent or more. In 25 cases, 1.3 to 2 times the area moved the energy by 0.02 eV on average (1%), and 0.19 at most. On ten metallic faces two more held layers moved CO's and O's energies by 0.06 eV on average (2%), and by 0.13 at most.", "adsorption_energy_eV": {"r²SCAN+rVV10": -5.21, "rev-vdW-DF2": -5.16, "vdW-DF2": -4.59, "RPBE": -4.54}, "the_same_from_half_of_O2_eV": {"r²SCAN+rVV10": -2.38, "rev-vdW-DF2": -2.07, "vdW-DF2": -1.89, "RPBE": -1.64}, "in_r²SCAN+rVV10": {"geometry": {"about": "A bond here is a distance within 0.4 Å of the sum of two covalent radii, or 0.3 Å with H.", "binding": "It is bonded to 4 Cu of the surface.", "bonds_to_the_surface": {"adsorbate O to surface Cu": {"ang": [1.96, 1.96, 1.97, 1.97], "bond_index_ICOBI": [0.21, 0.21, 0.21, 0.21]}}, "height_of_its_lowest_O_over_the_outermost_Cu_ang": 0.81, "largest_move_in_the_slab_but_for_H_ang": {"Cu": 0.08}, "shortest_distance_to_its_periodic_images_ang": 10.07}, "parts_of_the_energy_eV": {"straining_the_slab": 0.11, "joining_the_two_in_those_shapes": -5.32}, "rVV10's_term_within_the_whole_eV": -0.1, "bader_charges_e": {"net_on_the_adsorbate's_atoms": -1.08, "at_its_closest_bonds_before_and_after": {"surface Cu": [-0.02, 0.23]}}, "work_function_clean_and_covered_eV": [4.66, 4.74], "d_band_centre_of_the_clean_site_from_the_fermi_level_eV": {"Cu": -2.5}, "moments_muB": {"free_adsorbate": 2.0, "clean_slab": 0.0, "slab_with_the_adsorbate": 0.0, "of_which_on_the_adsorbate_by_hirshfeld": 0.0}, "vibrations": {"about": "Harmonic and unscaled. The slab is fixed but for atoms bonded to the adsorbate (unless 6.5 or more times as heavy as their partner), so some modes are partly the slab's. The zero-point change is with all of it fixed. The adsorbed list has only modes with over 12% of their kinetic energy on the adsorbate. Modes against the surface are rough, and those under 100 cm⁻¹ aren't listed.", "adsorbed_per_cm": [393, 387], "change_of_zero_point_energy_on_adsorption_eV": 0.07}, "structure": {"about": "In Å, from the slab's nearest atom, with z along the outward normal.", "cell_ang": [[10.07, 0.0, 0.0], [0.0, 10.07, 0.0], [0.0, 0.0, 22.0]], "adsorbate": ["O -1.28 1.28 0.75"], "nearest_atoms_of_the_slab": ["Cu 0.00 0.00 0.00", "Cu -2.57 2.57 0.00", "Cu 0.00 2.57 0.00", "Cu -2.57 0.00 0.00", "Cu -1.28 1.28 -1.87", "Cu -1.28 -1.23 -1.80", "Cu 1.22 1.28 -1.80", "Cu -3.79 1.28 -1.80", "Cu -1.28 3.79 -1.80", "Cu -0.02 -2.51 -0.08"]}}, "as_the_other_functionals_relaxed_it": {"rev-vdW-DF2": {"lattice_longer_by_percent": 1.3, "bond_from_its_O_to_Cu_ang": 1.99}, "vdW-DF2": {"lattice_longer_by_percent": 5.4, "bond_from_its_O_to_Cu_ang": 2.04}, "RPBE": {"lattice_longer_by_percent": 3.2, "bond_from_its_O_to_Cu_ang": 2.02}}, "orbital_levels_from_the_vacuum_eV": {"about": "An empty level within 1.2 eV of the vacuum is left out.", "r²SCAN+rVV10": {"free_adsorbate": {"highest_filled": -7.89, "lowest_empty": -5.43}}}, "runs_below": "They are those on the slab with its adsorbate, and any that ran out of memory. The references' had like inputs, and are left out with their warnings. The first steps were stopped after six on purpose, which the DFT code can call a failure.", "run_times": ["relaxations with a learned potential, and not DFT (65 atoms): 7 s on one shared H100.", "search for poses with the learned potential PET-MAD-S 1.6.0 and D3 (65 atoms): 247 s on 16 vCPUs (AMD EPYC).", "r²SCAN+rVV10 first steps from several poses in the DFT code (65 atoms): 98 s on 8 vCPUs (AMD EPYC).", "r²SCAN+rVV10 forces at displaced structures, for vibrations, in the DFT code (65 atoms): 1,627 s on 8 vCPUs (AMD EPYC).", "r²SCAN+rVV10 single point (65 atoms): 912 s on 16 vCPUs (AMD EPYC).", "rev-vdW-DF2 relaxation (65 atoms): 52 s on 8 vCPUs (AMD EPYC).", "rev-vdW-DF2 single point (65 atoms): 48 s on 16 vCPUs (AMD EPYC).", "vdW-DF2 relaxation (65 atoms): 108 s on 8 vCPUs (AMD EPYC).", "vdW-DF2 single point (65 atoms): 54 s on 16 vCPUs (AMD EPYC).", "RPBE relaxation (65 atoms): 57 s on 8 vCPUs (AMD EPYC).", "RPBE single point (65 atoms): 40 s on 16 vCPUs (AMD EPYC)."]}